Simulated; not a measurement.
{"fragment": "CNH2", "formula": "CH2N", "face": "IrSi(011)", "about": "Part of a network of reactions for the thermal atomic layer deposition of IrSi on itself. The slab was cut from the crystal at rev-vdW-DF2's lattice (a = 5.556, b = 3.295, c = 6.265 Å), and is 7.4 Å thick, with its lowest 50% of atoms held and Si outermost. In rev-vdW-DF2 it had the lowest surface energy, by only 1 to 3%, of 38 endings of 9 low-index faces that aren't polar, each in its smallest cell, at chemical potentials midway between those of the film's equilibria with its two neighbouring solids. In rev-vdW-DF2's tests of this slab with Cl, CO and an adatom, a finer k-mesh than the energies' moved an energy of adsorption by up to 0.03 eV (1.6%), and more held layers by 0.07 eV (4.1%), where the percentages are of those energies' mean size.", "method": "Plane-wave PAW DFT. rev-vdW-DF2 made the structures and vibrations, from starts that learned potentials proposed, and r²SCAN+rVV10, optB88-vdW and RPBE are single points on those structures. optB88-vdW is close kin to rev-vdW-DF2, so their agreement shows little, and RPBE has no dispersion, so it binds large fragments too weakly. A star marks what is adsorbed. Each fragment is alone in its cell on a clean face, where a film that grows is crowded and rough. Energies are electronic, with no zero-point energy unless they say so. The slab is Ir48Si48, with its lowest 48 atoms held, in a cell of 1.57 nm² by 22.5 Å, with a dipole correction. Its k-mesh is 2×2 shifted for structures and 2×2 shifted for energies, which are extrapolated from a Gaussian smearing of 0.2 eV. Each energy had a search for lower electronic states. rev-vdW-DF2's also tested for a magnet, and the other methods have spin only where it found one. Free molecules and solids were relaxed in rev-vdW-DF2 too, in cells and meshes of their own, and each method has one cutoff for them and the slab. Atoms count as bonded within 1.22 times the sum of their covalent radii plus 0.1 Å, and hollows of different stacking aren't told apart. Wavenumbers are with the slab held still, so by the reduced mass the stretch of a bond to one of its atoms is too low, by up to about half where that atom is much the lighter.", "search": "The learned potential PET-MAD relaxed 40 starts, which were made by docking it at random sites. It then tried 16 changes to the lowest. Another learned potential relaxed 96 more starts. DFT relaxed 5 of the proposed structures.", "known_errors": ["Against 9 binding energies of H, O and small molecules on Ru, Rh and Ir, derived from measurements, the mean absolute error was 0.33 eV (29% of the mean size) in rev-vdW-DF2, 0.49 (43%) in r²SCAN+rVV10, 0.33 (29%) in optB88-vdW and 0.29 (25%) in RPBE. In rev-vdW-DF2, all of them were too strong. RPBE's error is mostly that of NH₃ and two alkanes, which it binds too weakly or not at all. In rev-vdW-DF2, 7 differences between them of over 0.2 eV (0.61 on average) were 25% off, and 100% had the right sign. So rev-vdW-DF2 missed our pass mark (0.2 eV and 25%, with differences under 50% off and 85% right in sign). Trends between faces are barely tested. No measured case had a halogen, a precursor or a large ligand, or was on Mo or a compound.", "A random 75 early fragments were searched again, about three times as hard and from another seed. In rev-vdW-DF2 that found a state over 0.1 eV lower (3% of a mean formation energy) in 6 of them, by at most 0.8 eV. The larger ones among them had had about 50 to 65 starts on PET-MAD, where later ones have 112."], "first_starts_that_became_something_else_on_PET-MAD": {"CNH* + H*": 1}, "formation_energy_eV": {"reaction": "CH4(g) + NH3(g) → CNH2* + 2.5 H2(g)", "rev-vdW-DF2": 1.42, "r²SCAN+rVV10": 1.6, "optB88-vdW": 1.42, "RPBE": 2.0, "range": "0.58 eV, 36% of their mean size (0.18 eV without RPBE)", "signs": "agree"}, "in_rev-vdW-DF2": {"bonded": "C to 2 Ir", "bonds_to_the_slab_Å": {"C1–Ir(s)": [1.96, 1.96]}, "own_bonds_Å": {"C1–N2": 1.32, "N2–H3": 1.02, "N2–H4": 1.02}, "bader_charge_e": -0.0, "bader_charges_e": {"C1": 0.33, "N2": -1.16, "H3": 0.41, "H4": 0.42}, "work_function_eV": {"clean": 4.95, "with_it": 4.27}, "d_band_centre_of_the_bonded_atoms_when_clean_eV": -2.11, "largest_move_of_a_slab_atom_Å": 0.36, "wavenumbers_cm-1": "74 197 420 453 504 532 546 1109 1434 1573 3389 3504", "poses_and_their_eV_above_it_on_the_structures_mesh": [["C to 2 Ir", 0.0], ["C to 1 Ir and 1 Si", 0.26], ["C to 1 Ir and 1 Si", 0.32], ["C to 2 Ir and 1 Si", 0.4], ["C to 2 Ir", 0.62]], "structure_Å": "C1 0.00 0.00 1.01; N2 -0.18 0.02 2.31; H3 -0.83 0.67 2.74; H4 0.37 -0.59 2.92; Ir(s) -0.81 0.94 -0.51; Ir(s) 1.21 -0.90 -0.24"}, "run_times": ["a search for a fragment's poses with the learned potential PET-MAD (100 atoms): 148 s on 16 vCPUs (AMD EPYC).", "relaxations with a learned potential, and not DFT (100 atoms): 16 s on one shared H100.", "rev-vdW-DF2 relaxation of a slab, 6 runs (96 to 100 atoms): 55 to 833 s each on 16 vCPUs (AMD EPYC, Intel Xeon).", "rev-vdW-DF2 single point on a slab, with a search for lower electronic states, 3 runs (96 to 100 atoms): 24 to 241 s each on 16 vCPUs (AMD EPYC).", "r²SCAN+rVV10 single point on a slab, with a search for lower electronic states, 2 runs (96 to 100 atoms): 124 to 126 s each on 16 vCPUs (AMD EPYC).", "optB88-vdW single point on a slab, with a search for lower electronic states, 2 runs (96 to 100 atoms): 24 to 79 s each on 16 vCPUs (AMD EPYC, Intel Xeon).", "RPBE single point on a slab, with a search for lower electronic states, 2 runs (96 to 100 atoms): 22 to 30 s each on 16 vCPUs (AMD EPYC).", "rev-vdW-DF2 force constants of an adsorbate by finite differences in the DFT code (100 atoms): 1,145 s on 16 vCPUs (Intel Xeon)."]}